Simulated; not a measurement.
{"formula": "Tl2FeCrF6", "space_group": "I4/mmm", "property": "magnetic ground state among collinear orders", "method": {"name": "r²SCAN+U (U = 2.5 eV on Fe and 1 eV on Cr)", "program": "dft", "known_error": "On oxides and halides with a U in our tests, it told rightly whether a magnet has a net moment or is an antiferromagnet in 158 of 184, missed measured ordered moments by 0.3 μB on average, and gave an order to 10 of 11 that really have none. Its competing phases and elements may have used any of our builds. Put on one zero, their energies agreed within 0.13 meV per atom in nine of ten, but about one magnetic run in fifty ended in another state."}, "notes": ["The moments are spins alone, and a site's is that within a sphere whose radius is about 0.4 of its atom's shortest bond.", "The values with spin–orbit coupling rest on a further run, with no atom moved and the spins started along c. All the others leave it out.", "In our tests on five chlorides and bromides, the gap in r²SCAN with a U was up to 1.5 eV too narrow. We have tested no fluoride, whose gap may be several eV too narrow.", "With spin–orbit coupling a gap in r²SCAN+U is usually too narrow, so it needn't be nearer the real one than the gap without."], "caution": "Some of these results are doubtful; see the notes after them.", "values": {"magnetic_order": "antiferromagnetic", "kind_of_order_is_decided_in_this_method": true, "net_moment_μB_per_formula_unit": 0.0, "site_moments_μB": {"Fe": [3.41, -3.41], "Cr": [3.11, -3.11]}, "with_spin_orbit": {"sizes_of_spin_moments_μB": {"Fe": 3.41, "Cr": 3.11}}, "without_it_on_the_same_k_points": {"sizes_of_spin_moments_μB": {"Fe": 3.41, "Cr": 3.11}}, "list_of_orders": [{"order": "the ground state's order (spins opposed in none of the Cr–Fe pairs at 4.13 Å and all at 4.44 Å)", "energy_meV_per_magnetic_atom": -12.4}, {"order": "spins opposed in half of the Cr–Fe pairs at 4.13 Å and all at 4.44 Å", "energy_meV_per_magnetic_atom": -4.7}, {"order": "parallel spins", "energy_meV_per_magnetic_atom": 0}, {"order": "spins opposed in half of the Cr–Fe pairs at 4.13 Å and half at 4.44 Å", "energy_meV_per_magnetic_atom": 1.1}, {"order": "Cr opposed to Fe (spins opposed in all of the Cr–Fe pairs at 4.13 Å and all at 4.44 Å)", "energy_meV_per_magnetic_atom": 2.9}]}, "structure": {"cell": {"a": 5.841, "c": 8.855}, "sites": [["Tl", "4d", 0, 0.5, 0.25], ["Fe", "2a", 0, 0, 0], ["Cr", "2b", 0, 0, 0.5], ["F", "4e", 0, 0, 0.2233], ["F", "8h", 0.2593, 0.2593, 0]], "relaxed_in": "r²SCAN+U (U = 2.5 eV on Fe and 1 eV on Cr)", "starting_structure": "a calculated one from the Alexandria database"}, "ground_state": {"method": "r²SCAN+U", "program": "dft", "energy_above_hull_meV_per_atom": 38}, "notes_on_the_results": {"notes": ["By their coarse meshes of k-points, the list's energies can be several meV off.", "The lowest calculated mixture of competing phases rests on the fitted energy of Fe, with which that metal's compounds are usually off by 0.1 eV for each of its atoms, and seldom by over 0.3. Alloys and other metal-rich compounds of Fe are left out in r²SCAN+U, and one of them might lower the mixture.", "Spins are parallel out to 4.13 Å, and opposed in all of the Cr–Fe pairs at 4.43 Å and in none of the Cr–Cr pairs at 5.84 Å. The spins form alternating (001) layers, 4.4 Å apart. The pairs that F bridges at over 140° are Cr–F–Fe at 4.13 Å (180°), all parallel; and Cr–F–Fe at 4.43 Å (180°), all opposed.", "This is the lowest state found from seven collinear starts. The list's distances and energies, per Fe or Cr atom, are from rougher runs with fewer k-points, on the structure relaxed from parallel spins. With the two compared states relaxed and with the full k-points, this state lies 12.5 meV per Fe or Cr atom below parallel spins. The list leaves out further states, from +7.6 up.", "The electrons with a U may settle in several states, and this is the lowest that a search found in this cell."]}}